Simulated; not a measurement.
{"formula": "Ba2Ni4CuSi4", "space_group": "C2/m", "property": "Bader charges", "method": {"name": "r²SCAN, with Bader's analysis of the density", "program": "our DFT code", "known_error": "In our tests on over 100 crystals, our DFT code's and VASP's mean charges of an element differed by 0.01 e in the median, and by about 0.3 e at most, in perchlorates, where our DFT code's match a calculation with all the electrons."}, "notes": ["Sites are numbered by element in the order of the structure's list, and are given only where an element's atoms differ by 0.05 e or more.", "A Bader charge is not an oxidation state: in a salt it's usually smaller, and in an alloy it also counts how the atoms share the space.", "Our own script averages the atoms' charges, and gives any maximum of the density on a bond between two like atoms of a non-metal or metalloid to those atoms.", "Electrons between the atoms, as in an electride, count as an atom's unless the density has a maximum there."], "structure": {"cell": {"a": 12.32, "b": 3.956, "c": 9.477, "beta": 118.45}, "sites": [["Ba", "4i", 0.3263, 0, 0.3607], ["Ni", "4i", 0.1655, 0, 0.9288], ["Ni", "4i", 0.464, 0, 0.8127], ["Cu", "2a", 0, 0, 0], ["Si", "4i", 0.0278, 0, 0.2916], ["Si", "4i", 0.3548, 0, 0.953]], "relaxed_in": "r²SCAN", "starting_structure": "a calculated one, made by putting other elements into a structure from the Materials Project or the Crystallography Open Database and relaxing it with the learned potential PET-OMat"}, "values": {"mean_charges_e": {"Ba": 1.24, "Ni": -0.6, "Cu": 0.07, "Si": -0.04}, "charges_of_unlike_sites_e": {"Ni1": -0.47, "Ni2": -0.73, "Si1": -0.3, "Si2": 0.23}, "mean_basin_volumes_Å3": {"Ba": 27.3, "Ni": 15.4, "Cu": 11.2, "Si": 19.0}}, "ground_state": {"method": "r²SCAN", "program": "our DFT code", "energy_above_hull_meV_per_atom": 39, "magnetic_order": "none"}, "run_times": {"this_property": ["Our DFT code, r²SCAN single point with Bader charges (11 atoms, 432 k-points): 23 s on 16 vCPUs (AMD EPYC)."]}}